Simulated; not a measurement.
{"formula": "ScC", "space_group": "Pnma", "property": "Bader charges", "method": {"name": "r²SCAN, with Bader's analysis of the density", "program": "our DFT code", "known_error": "In our tests on over 100 crystals, our DFT code's and VASP's mean charges of an element differed by 0.01 e in the median, and by about 0.3 e at most, in perchlorates, where our DFT code's match a calculation with all the electrons."}, "notes": ["A Bader charge is not an oxidation state: in a salt it's usually smaller, and in an alloy it also counts how the atoms share the space.", "Our own script averages the atoms' charges, and gives any maximum of the density on a bond between two like atoms of a non-metal or metalloid to those atoms.", "Electrons between the atoms, as in an electride, count as an atom's unless the density has a maximum there."], "structure": {"cell": {"a": 6.002, "b": 4.715, "c": 7.026}, "sites": [["Sc", "4c", 0.0654, 0.25, 0.1437], ["Sc", "4c", 0.1074, 0.25, 0.5991], ["C", "8d", 0.2492, 0.0833, 0.8793]], "relaxed_in": "r²SCAN", "starting_structure": "a calculated one from the Alexandria database"}, "values": {"mean_charges_e": {"Sc": 1.64, "C": -1.64}, "mean_basin_volumes_Å3": {"Sc": 10.1, "C": 14.8}}, "ground_state": {"method": "r²SCAN", "program": "our DFT code", "energy_above_hull_meV_per_atom": 8, "magnetic_order": "none"}, "run_times": {"this_property": ["Our DFT code, r²SCAN single point with Bader charges (16 atoms, 420 k-points): 13 s on 16 vCPUs (AMD EPYC)."]}}